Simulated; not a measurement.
{"formula": "Ni2Pd5", "space_group": "I4/mmm", "property": "magnetic ground state among collinear orders", "method": {"name": "r²SCAN", "program": "dft", "known_error": "On metals of V to Ni other than oxides and halides in our tests, it told rightly whether a magnet has a net moment or is an antiferromagnet in 82 of 96, made strong magnets' net moments 14% too large on average, and gave moments to 13 of 22 that have no magnetic order. Its competing phases and elements may have used one too. Put on one zero, their energies agreed within 0.13 meV per atom in nine of ten, but about one magnetic run in fifty ended in another state."}, "notes": ["The moments are spins alone, and a site's is that within a sphere whose radius is about 0.4 of its atom's shortest bond.", "A label such as Pd1 counts that element's sites, in the structure's order.", "Moments that are too large can reverse the polarisation's sign, as they do in iron.", "In our tests r²SCAN made most magnetic metals' net moments too large, a few by over half. A weak moment can be several times too large, and even a large one may not be real."], "caution": "Some of these results are doubtful; see the notes after them.", "structure": {"cell": {"a": 2.728, "c": 25.859}, "sites": [["Ni", "4e", 0, 0, 0.2774], ["Pd", "2a", 0, 0, 0], ["Pd", "4e", 0, 0, 0.1554], ["Pd", "4e", 0, 0, 0.4228]], "relaxed_in": "r²SCAN", "starting_structure": "a calculated one from the Alexandria database"}, "values": {"magnetic_order": "ferromagnetic", "kind_of_order_is_decided_in_this_method": true, "net_moment_μB_per_formula_unit": 3.22, "magnetisation_T": 0.39, "site_moments_μB": {"Ni": 0.91, "Pd1": 0.37, "Pd2": 0.3, "Pd3": 0.31}, "spin_polarisation_at_fermi_level_percent": -64, "list_of_orders": [{"order": "parallel spins", "energy_meV_per_magnetic_atom": 0}, {"order": "spins opposed in none of the Ni–Ni pairs at 2.39 Å, none at 2.73 Å and half of the Pd1–Pd2 pairs at 4.02 Å (0.2 μB on only 4/5 of the Pd)", "energy_meV_per_magnetic_atom": 11.2}, {"order": "spins opposed in 1/4 of the Ni–Ni pairs at 2.39 Å and half at 2.73 Å (no moment on Pd)", "energy_meV_per_magnetic_atom": 97}, {"order": "spins opposed in all of the Ni–Ni pairs at 2.39 Å, none at 2.73 Å and none of the Pd1–Pd2 pairs at 4.02 Å (0.5 μB on Ni)", "energy_meV_per_magnetic_atom": 156}]}, "ground_state": {"method": "r²SCAN", "program": "dft", "energy_above_hull_meV_per_atom": 27}, "notes_on_the_results": {"notes": ["By their coarse meshes of k-points, the list's energies can be several meV off.", "The polarisation is averaged over about 0.1 eV, and is negative since it favours the minority spin.", "Another structure of this formula, one from our own calculations in space group I4/mmm too but with its atoms arranged differently, lies 25 meV per atom below the crystal.", "This is the lowest state found from 13 collinear starts. The list's distances and energies, per Ni, are from rougher runs with fewer k-points, on the structure relaxed from parallel spins. With the two compared states relaxed and with the full k-points, the best other state lies 10.7 meV per Ni higher. The list leaves out further states, from +130 up."]}}